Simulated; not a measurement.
{"formula": "C10H16MoN6", "space_group": "P-1", "property": "refractive index and optical absorption", "method": {"name": "r²SCAN+rVV10 by independent particles, moved to HSE06's gap, without excitons, local fields, phonons or spin–orbit coupling", "program": "dft", "known_error": "In our tests on three crystals of molecules or rare-gas atoms the refractive index was 6 to 9% too high, partly because their relaxed cells are denser than the measured ones."}, "notes": ["The onsets rest on HSE06's gap, which is too narrow in such crystals, and leave out excitons, which lower a real edge and so take back much of that error, or reverse it. In our two tests, that gap lay 0.3 and 0.4 eV above the measured edge of absorption.", "Coordinates of k are in the reciprocal axes of the conventional cell."], "caution": "The crystal's structure or ground state is in some doubt; see the notes after the results.", "structure": {"cell": {"a": 7.182, "b": 8.2, "c": 10.488, "alpha": 106.12, "beta": 104.76, "gamma": 99.05}, "sites": [["Mo", "2i", 0.1252, 0.004, 0.465], ["C", "2i", 0.0262, 0.2319, 0.8814], ["C", "2i", 0.0227, 0.5967, 0.7443], ["C", "2i", 0.1147, 0.2779, 0.2721], ["C", "2i", 0.1148, 0.7705, 0.6276], ["C", "2i", 0.2326, 0.2286, 0.7556], ["C", "2i", 0.2408, 0.2626, 0.9776], ["C", "2i", 0.3343, 0.6072, 0.6592], ["C", "2i", 0.4001, 0.7425, 0.5916], ["C", "2i", 0.4554, 0.7347, 0.1088], ["C", "2i", 0.4639, 0.7563, 0.2616], ["N", "2i", 0.0415, 0.1817, 0.7396], ["N", "2i", 0.0615, 0.2019, 0.3731], ["N", "2i", 0.1951, 0.6877, 0.7197], ["N", "2i", 0.2224, 0.8078, 0.5498], ["N", "2i", 0.323, 0.1899, 0.6604], ["N", "2i", 0.3571, 0.3122, 0.893], ["H", "2i", 0.0435, 0.5342, 0.3347], ["H", "2i", 0.0261, 0.6475, 0.0946], ["H", "2i", 0.0602, 0.5838, 0.848], ["H", "2i", 0.0789, 0.8697, 0.1059], ["H", "2i", 0.0867, 0.1748, 0.1716], ["H", "2i", 0.2712, 0.3469, 0.3095], ["H", "2i", 0.2677, 0.1409, 0.9959], ["H", "2i", 0.2751, 0.3648, 0.0784], ["H", "2i", 0.2593, 0.4776, 0.5801], ["H", "2i", 0.3287, 0.634, 0.031], ["H", "2i", 0.3865, 0.8533, 0.3028], ["H", "2i", 0.3928, 0.632, 0.2695], ["H", "2i", 0.4499, 0.6852, 0.5029], ["H", "2i", 0.4558, 0.5936, 0.7392], ["H", "2i", 0.4552, 0.8599, 0.0887], ["H", "2i", 0.4759, 0.1501, 0.3311]], "relaxed_in": "r²SCAN+rVV10", "starting_structure": "a measured one from the Crystallography Open Database"}, "values": {"refractive_index_at_long_wavelengths": 1.91, "electronic_permittivity": 3.65, "refractive_index_at_589_nm": 2.14, "refractive_index_at_589_nm_by_polarisation": {"nearly perpendicular to the ac plane": 1.79, "at 35° from c": 1.89, "at 19° from a": 2.63}, "birefringence_at_long_wavelengths": 0.391, "birefringence_at_589_nm": 0.844, "abbe_number": null, "onset_of_direct_absorption_at_1_per_μm_eV": 2.14, "onset_above_band_gap_eV": 0.01, "onset_of_direct_absorption_at_10_per_μm_eV": 2.45, "direct_absorption_at_589_nm_per_μm": 0, "efficiency_of_an_ideal_solar_cell_0.5_μm_thick_by_direct_absorption_percent": 14.1}, "ground_state": {"method": "r²SCAN+rVV10", "program": "dft", "energy_above_hull_meV_per_atom": 215, "magnetic_order": "none"}, "notes_on_the_results": {"notes": ["Every transition is moved up by 0.64 eV, which makes the least direct gap 2.13 eV, as in HSE06. That is also its band gap.", "The transition across r²SCAN+rVV10's least direct gap, at the zone-boundary point k = (−0.5, 0.5, 0.5), is weak: its Kane energy 2|p|²/m is 0.17 eV, as a mean over polarisations. The first transition at that point whose mean Kane energy is 1 eV or more lies 2.23 eV higher.", "Some polarisation reaches 1 per μm at 2.13 eV, and each has done so by 3.72 eV. But they don't all reach it at once until 4.32 eV.", "Up to 9 eV, the mean ε₂, smoothed by 0.1 eV, has 6 peaks, of which the lowest in energy and the most prominent are 1.3 at 2.5 eV, 3.4 at 4.9 eV, 3.2 at 5.6 eV and 2.0 at 8.3 eV.", "The mean index doesn't rise from 656 nm to 486, where it is 2.02 and 1.67, so it has no Abbe number.", "Sunlight (AM1.5G) offers 11.8 mA/cm² above the band gap of 2.13 eV, of which a film 500 nm thick on a mirror, with no reflection at its front, absorbs 8.4. With only the radiative loss of a perfect absorber with that gap, a film's efficiency would be 14.1%.", "The remaining notes are on the crystal's structure and ground state.", "In our tests on crystals of molecules, so narrow a gap in r²SCAN+rVV10 was typically 25 to 40% narrower than HSE06's."]}, "run_times": {"this_property": ["HSE06 single point with band energies (66 atoms, 20 k-points, bands at 6 k-points): 56 s on 32 vCPUs (Intel Xeon).", "r²SCAN+rVV10 single point with independent-particle optics (66 atoms, 45 k-points, 255 bands, k·p interpolation between the k-points): 43 s on 16 vCPUs (AMD EPYC).", "r²SCAN+rVV10 single point with independent-particle optics (66 atoms, 45 k-points, 1 k-point for the optics, 87 empty bands): 21 s on 16 vCPUs (AMD EPYC).", "Together these used 47 vCPU-minutes."]}}